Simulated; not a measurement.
{"formula": "NbMnCo", "space_group": "Imma", "property": "relaxed structure and formation energy", "method": {"name": "r²SCAN", "program": "dft", "known_error": "On magnetic metals in our tests, it missed measured formation enthalpies by 0.08 eV per atom and volumes by 2% on average. Its competing phases and elements may have used any of our builds. Put on one zero, their energies agreed within 0.13 meV per atom in nine of ten, but about one magnetic run in fifty ended in another state."}, "notes": ["A learned potential took the relaxation's first steps, and DFT finished it. No distortion of lower symmetry was looked for, except any that an order of spins or orbitals brings, so the crystal may be unstable against one.", "The hull is built from a list of measured and predicted phases of these elements, in the same method. Most of those were relaxed by a learned potential and then loosely by DFT, which in a few left the potential's cell as it was.", "In our tests the cohesive energies of 22 transition metals missed by 0.4 eV per atom on average, and a compound carries its elements' errors in proportion.", "The states at the Fermi level are averaged over about 0.1 eV.", "The formation energy is relative to bcc Nb, antiferromagnetic δ-Mn (lower in r²SCAN than its usual form) and ferromagnetic fcc Co (lower in r²SCAN than its usual form).", "Our list of phases has no other structure of this formula, so none was compared.", "r²SCAN puts the magnetic metals Cr, Fe and Co too low in energy beside many of their compounds, so one that has been made can seem unstable, most of all where that element is among its competing phases. In our tests, the formation energies of CoSb, Co₂P, Zr₂Co, HfCo₂, FeGe, FeSi and Cr₃Si lay about 0.1 to 0.2 eV per atom above measured ones, but those of Pt's alloys with Cr or Fe (CrPt₃, FePt, FePt₃ and Fe₃Pt) lay about as far below.", "r²SCAN can give a metal moments that are too large, or that the real one lacks, and can choose the wrong order."], "values": {"formation_energy_eV_per_atom": -0.076, "energy_above_hull_meV_per_atom": 101, "cohesive_energy_eV_per_atom": 4.87, "band_gap_eV": 0.0, "states_at_fermi_level_per_eV_per_atom": 0.99, "unenhanced_sommerfeld_coefficient_mJ_per_K2_per_mol_of_atoms": 2.34, "density_g_per_cm3": 8.57, "volume_Å3_per_atom": 13.35, "magnetic_order": "antiferromagnetic", "kind_of_order_is_decided_in_this_method": true, "net_moment_μB_per_formula_unit": 0.0, "dimensions_of_bonding": 3, "is_polar": false, "nearest_neighbours_Å": {"Mn–Mn": 2.39, "Mn–Co": 2.42, "Nb–Co": 2.81}, "neighbours": {"Nb": "6 Co (2 at 2.81 and 4 at 2.83 Å), 6 Mn (2 at 2.84 and 4 at 2.86 Å) and 4 Nb (2 at 2.91 and 2 at 3.02 Å)", "Mn": "2 Mn at 2.39 Å, 4 Co at 2.42 Å and 6 Nb (2 at 2.84 and 4 at 2.86 Å) [icosahedron]", "Co": "4 Mn at 2.42 Å, 2 Co at 2.46 Å and 6 Nb (2 at 2.81 and 4 at 2.83 Å) [icosahedron]"}, "lowest_mixture_of_other_formulas": [{"formula": "NbMnCo2", "space_group": "Fm-3m", "share_of_atoms": 0.444, "formation_energy_eV_per_atom": -0.229, "structure_is_from": "our own calculations"}, {"formula": "Mn2Co", "space_group": "I4/mmm", "share_of_atoms": 0.333, "formation_energy_eV_per_atom": -0.227, "structure_is_from": "our own calculations"}, {"formula": "Nb", "share_of_atoms": 0.222}], "energy_above_that_mixture_meV_per_atom": 101}, "structure": {"cell": {"a": 4.789, "b": 4.912, "c": 6.809}, "sites": [["Nb", "4e", 0, 0.25, 0.6285], ["Mn", "4c", 0.25, 0.25, 0.25], ["Co", "4a", 0, 0, 0]], "relaxed_in": "r²SCAN", "before_relaxation": {"source": "a calculated one from the Alexandria database", "space_group": "Imma", "cell": {"a": 4.686, "b": 4.859, "c": 6.845}, "sites": [["Nb", "4e", 0, 0.25, 0.6225], ["Mn", "4c", 0.25, 0.25, 0.25], ["Co", "4a", 0, 0, 0]]}}, "run_times": {"relaxation_and_ground_state": ["The learned potential PET-OMat, first guess at the structure, which DFT may not use (6 atoms): 11 s on 4 vCPUs (AMD EPYC).", "r²SCAN single point, 3 runs (6 atoms, spin-polarised): from 20 s (5×5×5 k-mesh) to 56 s (8×8×8 k-mesh, light settings) on 4 vCPUs (AMD EPYC), summing to 1.9 min.", "r²SCAN relaxation, 4 runs (spin-polarised): from 6 s (6 atoms, 8×8×8 k-mesh, 2 steps) to 47 s (12 atoms, 240 k-points, 8 steps) on 16 vCPUs (AMD EPYC), summing to 93 s.", "r²SCAN single point, 14 runs: from 9 s (6 atoms, 8×8×8 k-mesh, light settings) to 52 s (12 atoms, 256 k-points, spin-polarised, light settings) on 4 vCPUs (AMD EPYC), summing to 6.8 min.", "r²SCAN single point, 6 runs (spin-polarised): from 12 s (6 atoms, 8×8×8 k-mesh, light settings) to 30 s (12 atoms, 256 k-points, light settings) on 16 vCPUs (AMD EPYC), summing to 1.9 min.", "r²SCAN single point with band energies (6 atoms, 1,152 k-points, bands at 744 k-points, spin-polarised): 32 s on 16 vCPUs (Intel Xeon).", "Together these used 99 vCPU-minutes."]}}